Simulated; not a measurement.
{"formula": "YMo6Se8", "space_group": "R-3", "property": "electric field gradients and quadrupole couplings", "method": {"name": "r²SCAN", "program": "dft", "known_error": "In our tests on 74 crystals, 83 quadrupole couplings of various elements lay typically 10% from the measured ones, and within 25% four times in five, though small ones can be far off."}, "notes": ["The gradients are for atoms at rest. Vzz is the tensor's principal value of largest size. A coupling is the size of eQVzz/h, for the isotope's tabulated quadrupole moment Q (Stone, IAEA, INDC(NDS)-0833, 2021). A site's number counts its element's sites in the structure's order."], "caution": "Some of these results are doubtful; see the notes after them.", "structure": {"cell": {"a": 9.517, "c": 11.817}, "sites": [["Y", "3a", 0, 0, 0], ["Mo", "18f", 0.0172, 0.1692, 0.4063], ["Se", "6c", 0, 0, 0.2369], ["Se", "18f", 0.005, 0.6267, 0.7486]], "relaxed_in": "r²SCAN", "starting_structure": "a calculated one from the Materials Project"}, "values": {"sites": {"Y": {"Vzz_1e21_V_per_m2": -8.55, "asymmetry": 0.0}, "Mo": {"Vzz_1e21_V_per_m2": -3.19, "asymmetry": 0.98, "isotope": "95Mo", "quadrupole_coupling_size_MHz": 1.7, "highest_NQR_line_MHz": 0.45}, "Se1": {"Vzz_1e21_V_per_m2": 3.98, "asymmetry": 0.0}, "Se2": {"Vzz_1e21_V_per_m2": -9.28, "asymmetry": 0.29}}}, "ground_state": {"method": "r²SCAN", "program": "dft", "energy_above_hull_meV_per_atom": 13, "magnetic_order": "none"}, "notes_on_the_results": {"notes": ["By Löwdin's projections, Mo's d orbitals hold 5.24 electrons, and dxy + dx²−y² − (dxz + dyz)/2 − dz² is −0.04, with z along the axis of Vzz. These counts move charge from anions to cations, so they compare only between sites with like neighbours, and to about 0.03 electron. A positive imbalance makes Vzz more positive, but uneven p orbitals, which aren't counted, often outweigh it.", "At Y, Se1 and Se2, a coarser mesh of k-points may change the gradient by up to a quarter, or by 0.04 × 10²¹ V/m² where it is small.", "Where the asymmetry is near 1, Vzz's sign and axis say little.", "The remaining notes are on the crystal's structure and ground state.", "The ground state's Fermi level lies about 0.2 eV below a gap of about 0.9 eV, with 1 hole between them for every 15 atoms."]}, "run_times": {"this_property": ["r²SCAN single point with electric field gradients, 2 runs (15 atoms): 11 s (320 k-points) and 22 s (686 k-points) on 16 vCPUs (AMD EPYC).", "r²SCAN single point (15 atoms, 320 k-points): 19 s on 16 vCPUs (AMD EPYC).", "Together these used 14 vCPU-minutes."]}}